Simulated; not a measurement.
{"formula": "Na3Pu3SnS8", "space_group": "R-3m", "property": "band gap", "method": {"name": "HSE06, without phonons or spin–orbit coupling", "program": "dft", "known_error": "We have no test on such magnets, and in our tests on four magnetic dioxides of actinides HSE06 missed the measured gap by 0.3 eV on average."}, "notes": ["HSE06 with spin–orbit coupling isn't set up here for magnets.", "Spin–orbit coupling, which is left out, splits a partly filled f shell, and may change this gap markedly.", "Coordinates of k are in the reciprocal axes of the conventional cell.", "The remaining notes are on the crystal's structure and ground state.", "A partly filled 5f shell has several states in r²SCAN, and a calculation can end in one that is up to 0.1 eV per atom above the lowest, with another gap and another ranking of the magnetic orders.", "r²SCAN puts the filled 5f levels of plutonium too high and the empty ones too low, which can close a gap, and then makes its magnetic order unreliable.", "r²SCAN can give a metal moments that are too large, or that the real one lacks, and can choose the wrong order."], "caution": "The crystal's structure or ground state is in some doubt; see the notes after the results.", "values": {"band_gap_eV": 0.71, "gap_type": "direct", "valence_top_at": "Γ", "conduction_bottom_at": "Γ", "least_direct_gap_eV": 0.71, "band_gap_with_spin_orbit_eV": null}, "structure": {"cell": {"a": 8.056, "c": 19.872}, "sites": [["Na", "9d", 0.5, 0, 0.5], ["Pu", "9e", 0.5, 0, 0], ["Sn", "3a", 0, 0, 0], ["S", "6c", 0, 0, 0.2562], ["S", "18h", 0.1558, 0.8442, 0.0731]], "relaxed_in": "r²SCAN", "starting_structure": "a calculated one from the Alexandria database"}, "ground_state": {"method": "r²SCAN", "program": "dft", "energy_above_hull_meV_per_atom": 21, "band_gap_eV": 0.0, "band_gap_with_spin_orbit_eV": 0.0, "magnetic_order": "ferromagnetic", "kind_of_order_is_decided_in_this_method": false}, "notes_on_the_results": {"notes": ["Both edges belong to the majority spin.", "The valence bands are as high at the zone-boundary point k = (0, 0, 1.5), to within 0.01 eV.", "The structure was relaxed as a metal's, since r²SCAN leaves it no gap.", "The remaining notes are on the crystal's structure and ground state.", "The ground state's moments on plutonium are the spins alone, without the orbital moments that spin–orbit coupling brings. The real moments on plutonium, and their order, may be quite different, or they may vanish.", "The magnetic order is undecided, since the lowest states are too close to rank with confidence.", "Spin–orbit coupling takes the ground state's density of states at the Fermi level from 0.28 to 0.36 per eV per atom."]}, "run_times": {"this_property": ["HSE06 single point with band energies, 2 runs (15 atoms, 50 k-points, spin-polarised): 8.0 min (bands at 3 k-points) and 9.4 min (bands at 5 k-points) on 16 vCPUs.", "HSE06 single point with band energies (15 atoms, 50 k-points, bands at 5 k-points, spin-polarised): 4.0 min on 32 vCPUs (AMD EPYC).", "PBEsol+U single point, 2 runs (15 atoms, 2×2×2 k-mesh, spin-polarised): 12 to 32 s each on 4 vCPUs (Intel Xeon).", "PBEsol+U search for the lowest filling of the orbitals (15 atoms, 2×2×2 k-mesh, spin-polarised, light settings): 1.7 min on 4 vCPUs (Intel Xeon).", "Together these used 6.9 vCPU-hours."]}}